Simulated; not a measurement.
{"material": "amorphous Ge₆Se₉₄", "nominal_atomic_percent": {"Ge": 6.0, "Se": 94.0}, "how_its_cells_were_made": "A learned potential (a NEP) cooled 6 melts of about 100 atoms (starting temperature 1200 K) at 0.7 K/ps, under 0.3 GPa, and another, PET-MAD, annealed them. VASP, in r²SCAN+rVV10 without spin, then relaxed each glass's atoms and volume at 0 K. The melts were cooled under a load, which was chosen to bring six trial glasses near their measured densities. So fast a quench leaves more disorder than a real glass has, and the composition may really crystallise or unmix.", "cell": "Number 1 of 6. One cell's values scatter about the glass's.", "atoms_in_the_cell": {"Ge": 6, "Se": 94}, "structure": {"method": "A learned potential's quench, last relaxed in r²SCAN+rVV10 by our DFT code.", "cubic_cell_side_angstrom": 14.609, "positions_angstrom": {"Ge": [[4.48, 11.27, 12.35], [8.4, 2.82, 11.27], [8.94, 5.96, 9.36], [13.13, 4.43, 4.04], [10.46, 1.81, 0.64], [11.63, 1.03, 3.39]], "Se": [[1.93, 6.75, 11.85], [4.73, 2.99, 12.58], [0.89, 1.0, 12.28], [7.71, 7.51, 8.05], [10.28, 3.99, 14.32], [0.94, 13.81, 5.33], [7.75, 12.16, 2.95], [1.73, 0.5, 7.15], [12.86, 4.81, 1.66], [11.0, 5.16, 8.46], [4.38, 6.81, 9.2], [3.59, 9.67, 13.9], [1.48, 13.03, 0.31], [6.96, 7.95, 13.76], [11.69, 5.93, 5.19], [7.91, 14.51, 5.9], [9.05, 9.8, 5.52], [11.41, 13.44, 4.23], [9.37, 0.49, 13.58], [3.98, 0.97, 7.02], [13.34, 11.19, 10.21], [0.36, 11.06, 0.84], [14.08, 7.31, 7.7], [5.15, 13.69, 8.11], [0.79, 6.43, 13.97], [10.15, 11.7, 8.56], [4.27, 3.81, 2.49], [1.54, 2.04, 10.31], [2.65, 13.9, 2.16], [5.85, 9.99, 10.86], [10.65, 2.85, 8.61], [2.84, 10.26, 3.4], [5.39, 1.96, 1.45], [12.14, 7.65, 3.64], [7.37, 10.49, 1.3], [6.97, 11.96, 10.18], [9.42, 1.62, 2.77], [7.62, 11.72, 13.93], [13.5, 7.45, 9.94], [4.25, 5.03, 7.8], [7.53, 2.12, 6.6], [9.18, 11.19, 10.59], [7.31, 4.3, 9.75], [5.49, 10.68, 5.4], [12.72, 13.95, 12.74], [3.09, 8.05, 2.71], [4.68, 7.79, 12.99], [8.4, 4.5, 3.73], [14.59, 12.67, 8.99], [10.25, 14.15, 6.17], [13.96, 2.69, 9.59], [10.64, 13.16, 13.72], [3.9, 1.55, 14.33], [11.1, 6.73, 12.51], [10.72, 2.47, 10.92], [5.09, 1.61, 10.74], [6.64, 3.33, 4.78], [8.23, 6.77, 4.31], [10.46, 9.73, 14.41], [1.82, 4.43, 14.47], [0.28, 10.75, 6.24], [12.81, 2.27, 5.04], [1.1, 0.56, 3.4], [12.83, 14.15, 8.06], [7.41, 11.15, 6.63], [1.91, 4.4, 7.92], [11.21, 6.49, 1.81], [13.77, 11.91, 12.46], [2.45, 7.71, 6.23], [11.06, 13.8, 9.46], [3.56, 12.2, 8.83], [9.74, 8.65, 7.43], [4.03, 6.95, 4.6], [11.58, 10.23, 1.81], [0.72, 8.55, 11.03], [7.27, 0.75, 10.98], [12.1, 8.79, 12.98], [9.45, 7.59, 11.0], [3.81, 8.74, 7.74], [7.16, 6.4, 0.86], [0.55, 10.6, 3.87], [1.58, 3.52, 5.79], [13.91, 4.22, 11.39], [0.81, 5.11, 4.2], [5.64, 12.93, 13.6], [13.87, 2.67, 13.11], [8.07, 3.61, 13.53], [5.62, 12.47, 3.8], [13.16, 9.27, 6.74], [2.82, 12.5, 11.08], [3.99, 5.2, 0.67], [6.49, 7.49, 2.89], [12.86, 12.12, 1.42], [12.65, 1.07, 1.24]]}}, "density": {"method": "The volume that VASP's r²SCAN+rVV10 gave after the learned potential's quench.", "known_error": "It was about 4% under the measured density in 32 chalcogenide glasses and films.", "g_per_cm3": 4.19}, "thermal_conductivity": {"method": "Calculated by the harmonic theory of Allen and Feldman, in r²SCAN+rVV10 without spin, by our plane-wave PAW DFT code. That relaxed the cell's atoms again at its volume, to 0.003 eV/Å, and found its force constants by perturbation theory, at 300 eV and Γ. They were interpolated to 4×4×4 wavevectors, with the long-ranged forces of the Born charges. A mode's diffusivity sums its couplings to the others by the heat flux, and we gave that sum's delta function a Gaussian's standard deviation of 0.35 meV, which is four spacings of the lower half of the modes. The modes have Bose–Einstein statistics, and the structure is frozen at every temperature. Anharmonicity, the long free paths of sound waves, any electrons' heat and a film's interfaces are left out.", "known_error": "It usually reads low, and it failed its check on changes. For about 35 chalcogenide glasses and films at room temperature, it gave a median of about 0.75 of the measured value, and 0.6 to 1.15 for eight in ten. Most bulk selenides read about 0.7, as did Ge₂Sb₂Te₅, the best-measured film, while one laboratory's films and two Te-rich glasses mostly read high. It followed the changes among bulk Ge–Ga–Se glasses, but among like tellurides it did worse than assuming none. Other temperatures are unchecked, and many such glasses soften or crystallise below 600 K.", "at_300_k_w_per_m_k": 0.121, "along_x_y_and_z_at_300_k_w_per_m_k": [0.103, 0.118, 0.143], "by_temperature_w_per_m_k": {"100 K": 0.113, "150 K": 0.118, "200 K": 0.12, "250 K": 0.121, "300 K": 0.121, "400 K": 0.122, "500 K": 0.122, "600 K": 0.122}}, "dielectric_response": {"method": "Perturbation theory in r²SCAN+rVV10 by our DFT code, on one shifted k-point, with the ions' part from the harmonic modes at Γ. One soft mode can dominate that part in a cell.", "known_error": "These weren't checked against measurements, and defect levels in a quenched cell's gap can inflate them. In 99 chalcogenide cells the electronic constant was a median 6% above that of a method in VASP, and the static one 9%.", "electronic_dielectric_constant": 7.04, "static_dielectric_constant": 8.37, "mean_born_charges_e": {"Ge": 2.36, "Se": -0.15}}, "run_times": ["r²SCAN+rVV10 relaxation, perturbation theory with a field and Allen–Feldman sums in our DFT code (100 atoms): 1,399 s on 16 vCPUs (AMD EPYC)."]}